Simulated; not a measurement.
{"formula": "Ti2Ge3Si", "space_group": "C222_1", "property": "surface energy and work function", "of": {"face": "(1 3 0)", "termination": "Ti2Ge3Si, with Ti2Ge3Si at 1.25 Å beneath it as cut"}, "method": {"name": "r²SCAN on a slab", "program": "dft", "known_error": "In our r²SCAN tests, work functions were 0.2 eV too low on average and up to 0.7 (37 faces of 16 crystals), and five elements' mean surface energies within 21% of measurement; compounds' are untested."}, "notes": ["The surface stress is rough: in our test on one face of a metal, it went from 0.8 to 1.9 N/m with the mesh and the thickness.", "The slab is bare and stoichiometric. A learned potential (PET-OMat) chose its cut and starting positions, from which r²SCAN relaxed it. A reconstruction may have been missed, and no other thickness was tried."], "structure": {"cell": {"a": 4.967, "b": 8.526, "c": 8.701}, "sites": [["Ti", "4a", 0.2468, 0, 0], ["Ti", "4b", 0, 0.2484, 0.25], ["Ge", "4b", 0, 0.5824, 0.25], ["Ge", "8c", 0.2443, 0.1661, 0.5032], ["Si", "4b", 0, 0.9156, 0.25]], "relaxed_in": "r²SCAN", "starting_structure": "an ordered model of a disordered alloy, made by putting other elements into a structure from the Materials Project or the Crystallography Open Database and relaxing it with the learned potential PET-OMat", "slab": {"atoms": 60, "thickness_A": 12.3, "surface_cell": {"a": 8.58, "b": 8.7, "gamma": 90.0}}}, "values": {"surface_energy_J_per_m2": 1.49, "work_function_eV": 4.22, "tensile_surface_stress_averaged_over_directions_N_per_m": 1.0, "outer_atoms_move_out_from_slab_middle_A": {"Ti": -0.13, "Si": -0.14, "Ge": {"least": -0.01, "greatest": 0.1}}}, "ground_state": {"method": "r²SCAN", "program": "dft", "energy_above_hull_meV_per_atom": 77, "magnetic_order": "none"}, "notes_on_the_results": {"notes": ["The cut breaks 21.4 Ti–Ge (2.61 to 2.90 Å), 8.0 Ge–Si (2.56 to 2.86 Å), 8.0 Ti–Ti (3.27 to 3.30 Å), 5.4 Ti–Si (2.84 to 2.86 Å) and 2.7 Ge–Ge (2.83 Å) bonds per nm², for the two new faces together.", "Another cut of this face gives 1.43 J/m²."]}, "run_times": {"this_property": ["The learned potential PET-OMat, first guess at the structure, which DFT may not use (12 atoms): 16 s on 4 vCPUs (AMD EPYC).", "The learned potential PET-OMat, screening and relaxations of candidate slabs, 4 runs (at most 112 atoms): from 29 s (1 face) to 2.8 min (16 faces) on 16 vCPUs, summing to 5.2 min.", "r²SCAN relaxation in a fixed cell, 4 runs (cell with vacuum): from 88 s (36 atoms, 40 k-points, 8 steps) to 3.1 min (60 atoms, 25 k-points, 7 steps) on 16 vCPUs (AMD EPYC), summing to 8.4 min.", "r²SCAN single point, 7 runs: from 18 s (12 atoms, 968 k-points) to 2.0 min (60 atoms, 49 k-points, cell with vacuum) on 16 vCPUs (AMD EPYC), summing to 8.3 min.", "Together these used 5.9 vCPU-hours.", "These runs were for 4 cuts of its faces together."]}}